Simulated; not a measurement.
{"formula": "FePd7Cu4", "space_group": "P-3m1", "property": "Bader charges", "method": {"name": "r²SCAN, with Bader's analysis of the density", "program": "our DFT code", "known_error": "In our tests on over 100 crystals, our DFT code's and VASP's mean charges of an element differed by 0.01 e in the median, and by about 0.3 e at most, in perchlorates, where our DFT code's match a calculation with all the electrons."}, "notes": ["Sites are numbered by element in the order of the structure's list, and are given only where an element's atoms differ by 0.05 e or more.", "A Bader charge is not an oxidation state: in a salt it's usually smaller, and in an alloy it also counts how the atoms share the space.", "Our own script averages the atoms' charges, and gives any maximum of the density on a bond between two like atoms of a non-metal or metalloid to those atoms.", "Electrons between the atoms, as in an electride, count as an atom's unless the density has a maximum there.", "The remaining notes are on the crystal's structure and ground state.", "r²SCAN puts the magnetic metals Cr, Fe and Co too low in energy beside many of their compounds, so one that has been made can seem unstable, most of all where that element is among its competing phases.", "r²SCAN can give a metal moments that are too large, or that the real one lacks, and can choose the wrong order."], "caution": "The crystal's structure or ground state is in some doubt; see the notes after the results.", "structure": {"cell": {"a": 4.261, "c": 10.454}, "sites": [["Fe", "1a", 0, 0, 0], ["Pd", "1b", 0, 0, 0.5], ["Pd", "2c", 0, 0, 0.2377], ["Pd", "2d", "1/3", "2/3", 0.0791], ["Pd", "2d", "1/3", "2/3", 0.3464], ["Cu", "2d", "1/3", "2/3", 0.591], ["Cu", "2d", "1/3", "2/3", 0.8282]], "relaxed_in": "r²SCAN", "starting_structure": "a calculated one from the Alexandria database"}, "values": {"mean_charges_e": {"Fe": 0.84, "Pd": -0.25, "Cu": 0.23}, "charges_of_unlike_sites_e": {"Pd1": -0.2, "Pd2": -0.24, "Pd3": -0.36, "Pd4": -0.19}, "mean_basin_volumes_Å3": {"Fe": 10.2, "Pd": 15.7, "Cu": 11.1}}, "ground_state": {"method": "r²SCAN", "program": "our DFT code", "energy_above_hull_meV_per_atom": 48, "magnetic_order": "antiferromagnetic", "kind_of_order_is_decided_in_this_method": false}, "notes_on_the_results": {"notes": ["The remaining notes are on the crystal's structure and ground state.", "The magnetic order is undecided, since the lowest states are too close to rank with confidence."]}, "run_times": {"this_property": ["Our DFT code, r²SCAN single point with Bader charges (24 atoms, 288 k-points, spin-polarised): 44 s on 16 vCPUs (AMD EPYC)."]}}